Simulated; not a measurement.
{"formula": "RbNa2BO3", "space_group": "Pmmn", "property": "point defect", "of": {"defect": "interstitial H"}, "method": {"name": "HSE06 supercell at one k-point, with the atoms held where r²SCAN left them after a search in PBEsol, and corrected for its size", "program": "VASP 6.6.1, with our DFT code for the band gap and the permittivities, and pydefect 0.10.1 for the correction"}, "notes": ["Charges from +1 to −1 were calculated, in a supercell of 56 atoms whose images lie 10.0 Å apart. There, at one mean-value k-point, away from Γ, VASP relaxed eleven defect structures with PBEsol, and then, with r²SCAN, the best at each charge that the defect held. A relaxation stops, often at its first step in the second functional, once it is predicted to gain under 4 meV more in the first or 8 meV in the second, and that gain is counted. One that runs out of steps may have up to 50 meV left. The size correction (after Kumagai and Oba) uses a static permittivity of 6.0 to 7.1 by axis.", "Only its likeliest places were calculated, so a lower one may have been missed. Only the nearest neighbours are listed, so longer bonds may be left out.", "The remaining notes are on the crystal's structure and ground state.", "The gap in r²SCAN is typically 20 to 30% too narrow, by our tests."], "caution": "Some of these results are doubtful; see the notes after them.", "values": {"host_band_gap_eV": 4.85, "stable_charges": null, "transition_levels": [{"charges": "+1/-1", "above_valence_band_eV": null, "below_conduction_band_eV": null}]}, "structure": {"origin_choice": 2, "cell": {"a": 5.668, "b": 6.084, "c": 5.526}, "sites": [["Rb", "2a", 0.25, 0.25, 0.1104], ["Na", "4e", 0.25, 0.5187, 0.6343], ["B", "2b", 0.25, 0.75, 0.2133], ["O", "2b", 0.25, 0.75, 0.9639], ["O", "4f", 0.5398, 0.25, 0.655]], "relaxed_in": "r²SCAN", "starting_structure": "a measured one from the Crystallography Open Database"}, "ground_state": {"method": "r²SCAN", "program": "our DFT code", "energy_above_hull_meV_per_atom": 0, "magnetic_order": "none"}, "notes_on_the_results": {"notes": ["VASP then ran HSE06 on three of the defect's structures and on the perfect cell, with the atoms held. Those are the states that were stable in r²SCAN or might become so, and the hybrid hasn't tested any other charge. The valence-band top is the perfect cell's highest level, moved by r²SCAN's step from its k-point to the true top, and the gap of 4.9 eV is HSE06's by our DFT code.", "As the Fermi level rises through the gap, the defect's charge seems to go from +1 to −1. (+1/−1) isn't settled: at a charge of 0, the study in r²SCAN, with self-interaction taken out, traps its electron, and the hybrid binds it less than that study does, and by under 0.6 eV if at all, on a structure from that study. Whatever that state's energy, the charges +1 and −1 cross 3.26 eV above the valence-band top and 1.59 eV below the conduction-band bottom, so the donor level is at least that deep. The charge of −1 may not be stable at all, since the state at a charge of 0 may lie lower.", "Counting from the valence-band top, the study from r²SCAN's energies, in the same gap, has (+1/0) at 2.90 eV; (0/−1) unsettled at 3.43 eV. That study's energy at a charge of 0 isn't plain r²SCAN's, whose self-interaction tends to spread a carrier. The trapped electron's energy is taken from its orbital, as calculated in the same structure without that carrier.", "At a charge of +1, it has 1 O at 0.97 Å. At a charge of −1, it has 1 B at 1.30 Å and 1 Na at 2.02 Å.", "With self-interaction taken out, the study in r²SCAN traps an electron 1.95 eV from the conduction-band bottom, at a charge of 0. Methods can differ by half an eV or more on such a carrier, even on one structure.", "These further numbers aren't settled. A state at a charge of 0 isn't counted, since a carrier is bound less than in r²SCAN with its self-interaction taken out. If it is counted, then by HSE06's own states, at +1, 0 and −1, the metastable (+1/0) lies 0.57 eV below the conduction-band bottom.", "HSE06 often makes so wide a gap too narrow, by a few tenths of an eV or, in the widest, by over 2 eV, so levels may lie further from one edge or both than is given, and one just inside the true gap may be missed."], "on_the_method": {"known_error": "This sort of defect wasn't checked systematically, but donors' levels deeper than 0.1 eV were 0.3 eV from measured ones on average, and anion vacancies' 0.5 eV."}}, "run_times": {"this_property": ["Our DFT code, r²SCAN single point (14 atoms, 54 k-points): 8 s on 4 vCPUs (AMD EPYC).", "Our DFT code, HSE06 single point (14 atoms, 36 k-points): 22 s on 16 vCPUs (AMD EPYC).", "Our DFT code, r²SCAN single point with band energies (14 atoms, 108 k-points, bands at 4 k-points): 9 s on 4 vCPUs (AMD EPYC).", "Our DFT code, r²SCAN DFPT Γ-point phonons, permittivity and Born charges with their ground state (14 atoms, 54 k-points, further k-points of its own for the field's response): 25 s on 16 vCPUs (AMD EPYC).", "pydefect, finite-size charge corrections, 19 runs: 2 to 3 s each on 4 vCPUs (AMD EPYC), summing to 42 s.", "Its runs, timed or not, include those on the perfect crystal, and the semilocal search for the defect's structures."]}}